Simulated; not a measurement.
{"formula": "NiRhIr2", "space_group": "C2/m", "property": "relaxed structure and formation energy", "method": {"name": "r²SCAN", "program": "our DFT code", "known_error": "On magnetic metals in our tests, it missed measured formation enthalpies by 0.08 eV per atom and volumes by 2% on average. Its competing phases and elements may have used any of our builds. Put on one zero, their energies agreed within 0.13 meV per atom in nine of ten, but about one magnetic run in fifty ended in another state."}, "notes": ["A learned potential took the relaxation's first steps, and DFT finished it. No distortion of lower symmetry was looked for, except any that an order of spins or orbitals brings, so the crystal may be unstable against one.", "The values with spin–orbit coupling rest on a further run, with no atom moved and the spins started along c. All the others leave it out. In our tests on six compounds, our DFT code and VASP differed by 0.01 eV per atom on average in the coupling's effect on the formation energy.", "The hull is built from a list of measured and predicted phases of these elements, in the same method. Most of those were relaxed by a learned potential and then loosely by DFT, which in a few left the potential's cell as it was.", "In our tests the cohesive energies of 22 transition metals missed by 0.4 eV per atom on average, and a compound carries its elements' errors in proportion.", "The states at the Fermi level are averaged over about 0.1 eV.", "The formation energy is relative to ferromagnetic fcc Ni, fcc Rh and fcc Ir.", "Our list of phases has no other structure of this formula, so none was compared.", "r²SCAN can give a metal moments that are too large, or that the real one lacks, and can choose the wrong order."], "values": {"formation_energy_eV_per_atom": 0.003, "energy_above_hull_meV_per_atom": 27, "cohesive_energy_eV_per_atom": 6.08, "band_gap_eV": 0.0, "states_at_fermi_level_per_eV_per_atom": 1.0, "unenhanced_sommerfeld_coefficient_mJ_per_K2_per_mol_of_atoms": 2.36, "density_g_per_cm3": 16.98, "volume_Å3_per_atom": 13.35, "magnetic_order": "ferromagnetic", "kind_of_order_is_decided_in_this_method": true, "net_moment_μB_per_formula_unit": 1.24, "formation_energy_with_spin_orbit_eV_per_atom": -0.009, "band_gap_with_spin_orbit_eV": 0.0, "states_at_fermi_level_with_spin_orbit_per_eV_per_atom": 1.02, "dimensions_of_bonding": 3, "is_polar": false, "nearest_neighbours_Å": {"Ir–Ir": 2.63, "Ni–Ir": 2.64, "Rh–Ir": 2.66}, "neighbours": {"Ni": "6 Ir (4 at 2.64 and 2 at 2.65 Å), 4 Rh at 2.67 Å and 2 Ni at 2.68 Å [cuboctahedron]", "Rh": "6 Ir at 2.66 Å, 4 Ni at 2.67 Å and 2 Rh at 2.68 Å [cuboctahedron]", "Ir": "6 Ir (2 at 2.63, 2 at 2.68 and 2 at 2.70 Å), 3 Ni (2 at 2.64 and 1 at 2.65 Å) and 3 Rh at 2.66 Å [cuboctahedron]"}, "lowest_mixture_of_other_formulas": [{"formula": "NiIr", "space_group": "I4_1/amd", "share_of_atoms": 0.5, "formation_energy_eV_per_atom": -0.021, "structure_is_from": "Alexandria"}, {"formula": "Rh4Ir5", "space_group": "I4/mmm", "share_of_atoms": 0.375, "formation_energy_eV_per_atom": -0.028, "structure_is_from": "OQMD"}, {"formula": "Rh2Ir", "space_group": "Immm", "share_of_atoms": 0.125, "formation_energy_eV_per_atom": -0.025, "structure_is_from": "Alexandria"}], "energy_above_that_mixture_meV_per_atom": 27}, "structure": {"cell": {"a": 8.768, "b": 2.685, "c": 4.611, "beta": 100.33}, "sites": [["Ni", "2a", 0, 0, 0], ["Rh", "2d", 0, 0.5, 0.5], ["Ir", "4i", 0.2511, 0, 0.7546]], "relaxed_in": "r²SCAN", "before_relaxation": {"source": "a calculated one from the Alexandria database", "space_group": "C2/m", "cell": {"a": 8.857, "b": 2.71, "c": 4.646, "beta": 100.55}, "sites": [["Ni", "2a", 0, 0, 0], ["Rh", "2d", 0, 0.5, 0.5], ["Ir", "4i", 0.2528, 0, 0.7554]]}}, "run_times": {"relaxation_and_ground_state": ["The learned potential PET-OMat, first guess at the structure, which DFT may not use (4 atoms): 15 s on 4 vCPUs (AMD EPYC).", "Our DFT code, r²SCAN single point, 7 runs: from 10 s (4 atoms, 160 k-points, spin-polarised) to 50 s (8 atoms, 320 k-points, spin-polarised, light settings) on 4 vCPUs (Intel Xeon), summing to 3.0 min.", "Our DFT code, r²SCAN single point, 8 runs (spin-polarised): from 12 s (16 atoms, 160 k-points, light settings) to 1.9 min (16 atoms, 1,080 k-points) on 16 vCPUs (Intel Xeon), summing to 5.2 min.", "Our DFT code, r²SCAN relaxation, 5 runs (spin-polarised): from 13 s (8 atoms, 336 k-points, 4 steps) to 1.9 min (16 atoms, 1,080 k-points, 5 steps) on 16 vCPUs (Intel Xeon), summing to 4.2 min.", "Our DFT code, r²SCAN single point with band energies, 2 runs (4 atoms, 4,320 k-points, spin-polarised): 31 s (bands at 530 k-points) and 37 s (bands at 529 k-points) on 16 vCPUs (Intel Xeon).", "Our DFT code, r²SCAN single point with density of states (4 atoms, 3,072 k-points, spin-polarised): 24 s on 16 vCPUs (Intel Xeon).", "Our DFT code, r²SCAN+SOC single point with density of states (4 atoms, 3,072 k-points): 1.7 min on 16 vCPUs (Intel Xeon).", "Together these used 3.6 vCPU-hours."]}}